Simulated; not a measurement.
{"formula": "CuI2Br4", "space_group": "P1", "property": "relaxed structure and formation energy", "method": {"name": "r²SCAN+rVV10", "program": "dft", "known_error": "On crystals of molecules or chains in our tests, it missed measured formation enthalpies by 0.07 eV per atom and volumes by 3% on average. Its competing phases and elements may have used any of our builds. Put on one zero, their energies agreed within 0.13 meV per atom in nine of ten, but about one magnetic run in fifty ended in another state."}, "notes": ["The values with spin–orbit coupling rest on a further run, with no atom moved and the spins started along c. All the others leave it out.", "The hull is built from a list of measured and predicted phases of these elements, in the same method. Most of those were relaxed by a learned potential and then loosely by DFT, which in a few left the potential's cell as it was.", "In our tests the cohesive energies of 22 transition metals missed by 0.4 eV per atom on average, and a compound carries its elements' errors in proportion.", "A label such as I1 counts that element's sites, in the structure's order.", "The formation energy is relative to fcc Cu, solid I₂ and solid Br₂.", "Our list of phases has no other structure of this formula, so none was compared.", "Its gap is called direct or indirect in the zone of the magnetic cell, which is twice as large as the crystal's primitive cell and folds its bands.", "With spin–orbit coupling a gap in r²SCAN+rVV10 is usually too narrow, so it needn't be nearer the real one than the gap without.", "r²SCAN+rVV10 can choose the wrong magnetic order, or give one to a crystal that really has none."], "caution": "Some of these results are doubtful; see the notes after them.", "structure": {"cell": {"a": 5.716, "b": 7.012, "c": 6.735, "alpha": 72.1, "beta": 98.24, "gamma": 63.86}, "sites": [["Cu", "1a", 0, 0, 0], ["I", "1a", 0.1189, 0.6202, 0.9268], ["I", "1a", 0.4648, 0.3192, 0.5931], ["Br", "1a", 0.2776, 0.9666, 0.7706], ["Br", "1a", 0.6087, 0.6141, 0.4336], ["Br", "1a", 0.7791, -0.035, 0.2605], ["Br", "1a", 0.9593, 0.3255, 0.0957]], "relaxed_in": "r²SCAN+rVV10", "before_relaxation": {"source": "a calculated one from the Alexandria database", "space_group": "P1", "cell": {"a": 6.69, "b": 7.099, "c": 7.548, "alpha": 68.43, "beta": 84.14, "gamma": 63.12}, "sites": [["Cu", "1a", 0, 0, 0], ["I", "1a", 0.0164, 0.6854, 0.8692], ["I", "1a", 0.2648, 0.4036, 0.5094], ["Br", "1a", 0.2585, 0.9942, 0.7562], ["Br", "1a", 0.3296, 0.7517, 0.2884], ["Br", "1a", 0.6751, 0.053, 0.1646], ["Br", "1a", 0.8454, 0.3928, 0.0163]]}}, "values": {"formation_energy_eV_per_atom": -0.143, "energy_above_hull_meV_per_atom": 78, "cohesive_energy_eV_per_atom": 1.99, "band_gap_eV": 0.14, "gap_is_direct": false, "least_direct_gap_eV": 0.35, "density_g_per_cm3": 4.85, "volume_Å3_per_atom": 31.14, "magnetic_order": "antiferromagnetic", "kind_of_order_is_decided_in_this_method": true, "net_moment_μB_per_formula_unit": 0.0, "formation_energy_with_spin_orbit_eV_per_atom": -0.146, "band_gap_with_spin_orbit_eV": 0.0, "dimensions_of_bonding": 1, "is_polar": true, "nearest_neighbours_Å": {"Cu–Br": 2.32, "I–Br": 2.55}, "neighbours": {"Cu": "3 Br (1 at 2.32, 1 at 2.36 and 1 at 2.48 Å) and 2 I at 2.67 and 3.11 Å [distorted CuBr₃I₂ square pyramid]", "I1": "2 Br at 2.63 and 2.91 Å and 1 Cu at 2.67 Å", "I2": "1 Br at 2.55 Å and 1 Cu at 3.11 Å (Br–I–Cu 93°)", "Br1 and Br4": "1 Cu at 2.36 to 2.48 Å and 1 I at 2.63 to 2.91 Å (Cu–Br–I 60 to 127°)", "Br2": "1 I at 2.55 Å and 1 Br at 3.01 Å (I–Br–Br 178°)", "Br3": "1 Cu at 2.32 Å and 2 Br at 3.01 and 3.09 Å"}, "lowest_mixture_of_other_formulas": [{"formula": "IBr", "space_group": "Cmcm", "share_of_atoms": 0.571, "formation_energy_eV_per_atom": -0.07, "structure_is_from": "the Materials Project"}, {"formula": "CuBr2", "space_group": "C2/m", "share_of_atoms": 0.429, "formation_energy_eV_per_atom": -0.422, "structure_is_from": "the Materials Project"}], "energy_above_that_mixture_meV_per_atom": 78}, "notes_on_the_results": {"notes": ["DFT reaches this structure both by itself and after a learned potential has taken the relaxation's first steps. No distortion of lower symmetry was looked for, except any that an order of spins or orbitals brings, so the crystal may be unstable against one.", "The crystal's relaxation moved far from the starting structure.", "The strongest bonds, judged by their lengths, form chains, and the shortest contact between those is Br–Br at 3.01 Å.", "With spin–orbit coupling it has no gap, as the valence and conduction bands touch.", "In r²SCAN+rVV10, a gap as narrow as this crystal's is often half the real one, or less."]}, "run_times": {"relaxation_and_ground_state": ["The learned potential PET-MAD, first guess at the structure, which DFT may not use (7 atoms): 17 s on 4 vCPUs (Intel Xeon).", "r²SCAN+rVV10 single point, 6 runs (7 atoms): from 31 s (96 k-points, light settings) to 46 s (48 k-points, spin-polarised) on 4 vCPUs (Intel Xeon), summing to 3.7 min.", "r²SCAN+rVV10 single point, 12 runs (spin-polarised, light settings): from 5 s (7 atoms, 96 k-points) to 58 s (7 atoms, 64 k-points) on 16 vCPUs, summing to 4.1 min.", "r²SCAN+rVV10 relaxation, 11 runs: from 11 s (7 atoms, 80 k-points, 2 steps) to 3.0 min (7 atoms, 180 k-points, spin-polarised, 13 steps) on 16 vCPUs (Intel Xeon), summing to 17 min.", "r²SCAN+rVV10 single point with band energies, 5 runs (14 atoms, spin-polarised): from 12 s (36 k-points, bands at 13 k-points) to 4.5 min (240 k-points, bands at 191 k-points) on 16 vCPUs (Intel Xeon), summing to 13 min.", "r²SCAN+rVV10+SOC single point with band energies (14 atoms, 36 k-points, bands at 13 k-points): 70 s on 16 vCPUs (Intel Xeon).", "Together these used 9.8 vCPU-hours."]}}